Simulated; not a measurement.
{"formula": "Tl2AgAuTe2", "space_group": "P-6m2", "property": "electric field gradients and quadrupole couplings", "method": {"name": "r²SCAN+rVV10", "program": "dft", "known_error": "These runs use's own PAW data, which differ from the ground state's."}, "notes": ["The gradients are for atoms at rest. Vzz is the tensor's principal value of largest size. A coupling is the size of eQVzz/h, for the isotope's tabulated quadrupole moment Q (Stone, IAEA, INDC(NDS)-0833, 2021). A site's number counts its element's sites in the structure's order.", "Spin–orbit coupling is left out, which can move the gradients at and beside Tl, Au and Te. In our tests it moved some heavy elements' by next to nothing, and Bi's in Bi₂Se₃ by over half.", "We haven't compared a gradient at Tl with measurement, so the known error doesn't cover it.", "The remaining notes are on the crystal's structure and ground state.", "r²SCAN+rVV10 puts Cu's and Ag's filled d levels too high, so such a compound's gap is typically 0.6 to 1.1 eV too narrow, and can close."], "caution": "Some of these results are doubtful; see the notes after them.", "structure": {"cell": {"a": 4.729, "c": 9.039}, "sites": [["Tl", "2g", 0, 0, 0.2495], ["Ag", "1c", "1/3", "2/3", 0], ["Au", "1f", "2/3", "1/3", 0.5], ["Te", "1d", "1/3", "2/3", 0.5], ["Te", "1e", "2/3", "1/3", 0]], "relaxed_in": "r²SCAN+rVV10", "starting_structure": "a calculated one from the Open Quantum Materials Database"}, "values": {"sites": {"Tl": {"Vzz_1e21_V_per_m2": 0.4, "asymmetry": 0.0}, "Ag": {"Vzz_1e21_V_per_m2": 15.0, "asymmetry": 0.0}, "Au": {"Vzz_1e21_V_per_m2": 31.9, "asymmetry": 0.0, "Vzz_axis": "along c", "isotope": "197Au", "quadrupole_coupling_size_MHz": 422, "highest_NQR_line_MHz": 211}, "Te1": {"Vzz_1e21_V_per_m2": -33.6, "asymmetry": 0.0}, "Te2": {"Vzz_1e21_V_per_m2": -15.0, "asymmetry": 0.0}}}, "ground_state": {"method": "r²SCAN+rVV10", "program": "dft", "energy_above_hull_meV_per_atom": 22, "magnetic_order": "none"}, "notes_on_the_results": {"notes": ["By Löwdin's projections in the DFT code, Au's d orbitals hold 9.75 electrons, and dxy + dx²−y² − (dxz + dyz)/2 − dz² is −0.05, with z along the axis of Vzz. These counts move charge from anions to cations, so they compare only between sites with like neighbours, and to about 0.03 electron. A positive imbalance makes Vzz more positive, but uneven p orbitals, which aren't counted, often outweigh it.", "The gradient at Au is less sure than the known error says. Those of linear gold(I) were 11 to 38% too small, and those of square-planar gold(III) up to 1.9 mm/s off, most of all where the measured one is near zero.", "At Tl, Ag, Te1 and Te2, a coarser mesh of k-points may change the gradient by up to a quarter, or by 0.04 × 10²¹ V/m² where it is small."]}, "run_times": {"this_property": ["r²SCAN+rVV10 single point with electric field gradients (6 atoms, 2,601 k-points): 2.0 min on 4 vCPUs (Intel Xeon).", "r²SCAN+rVV10 single point with electric field gradients on a coarser k-mesh as a check (6 atoms, 1,372 k-points): 59 s on 4 vCPUs (Intel Xeon).", "r²SCAN+rVV10 single point (6 atoms, 726 k-points): 45 s on 4 vCPUs (Intel Xeon).", "Together these used 15 vCPU-minutes."]}}